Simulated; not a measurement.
{"material": "CoSi₂ on CdTe(110)", "family": "semiconductors under one contact", "design": {"semiconductor": "CdTe", "face": "(110)", "contact": "CoSi2"}, "name": "CoSi₂ on CdTe(110)", "semiconductor": "CdTe", "semiconductor_face": "(110)", "contact": "CoSi2", "contact_structure": "fluorite type", "contact_space_group": "Fm-3m", "spin": "none, so any magnetic order is left out", "terminating_element": null, "segregated_element": null, "method": "Periodic cells of alternating semiconductor and contact, each with two interfaces and its own orientation of the contact, which takes the strain. The learned potential PET-MAD chose each cell's endings and arrangement. Our DFT code then relaxed all but the semiconductor's middle in r²SCAN (PAW, 480 eV). A barrier joins r²SCAN's Fermi level to the bulk's HSE06 band edges through the electrostatic potential in that middle, with spin–orbit coupling in the valence edge. It and the interface energy are means of the cell's two interfaces. The interface energy is against the bulk semiconductor and the strained contact, whose strain energy is the learned potential's, at the chemical potentials given, which are in the middle of any range that is left free, and against the pure element for any added atoms. That with no reservoir has each cell at the potentials that favour it least, of those that the two crystals allow. A relaxation has settled once its forces are under 0.12 eV/Å and the next step promises under 0.03 eV, or once they are under 0.35 eV/Å and two steps have gained under 0.03 eV.", "check_against_measurements": {"summary": "The calculated electron barriers were compared with 84 published values, for cleanly laid metals and a few silicides on 16 semiconductors, and their difference between two semiconductors under one contact was 0.42 eV off (root mean square), or 0.38 eV without two partly finished cases. Diamond, SiC, GaN and ZnO were then set aside, as their barriers had been 0.6 to 1.2 eV off in separate checks of changing the contact, and on the other eleven it was 0.30 eV off, against 0.58 eV for predicting none, with barriers that were 0.16 eV too low on average, and nearly 0.4 eV on ZnS, ZnTe and CdTe. The difference between two contacts on one III–V crystal was worse than predicting none, and so was that between two nitrides or other such compounds on Si or Ge. On Ge, counting a later comparison, six of the seven contacts that were calculated under 0.35 eV measure 0.49 to 0.60. The ordered alloys, InAs, GaSb, AlSb, AlP, BP, BAs, BeTe, CdSe, the polar faces of CdS, compound contacts on any of these but Si and Ge, hole barriers, interface energies and the effect of changing the face are unchecked.", "properties": {"electron barrier": {"bar": "missed, with an error in a change of 0.42 eV, against a bar of 0.40 and 1.50 for predicting no change, once two partly finished cases are counted", "least_change_taken_as_resolved": "0.45 eV"}}, "failed": {"a barrier's change between two contacts on one III–V crystal": "an error in a change of 0.22 eV, against a bar of 0.40 and 0.17 for predicting no change", "a barrier's change between two nitrides or other such compounds on Si or Ge": "an error in a change of 0.36 eV, against a bar of 0.40 and 0.26 for predicting no change"}}, "notes": ["with one cell, the barrier is that of the arrangement found, and another search could give a different one", "every interface is clean and at 0 K; the search lets the outer 3 to 4 Å of each crystal mix, which for a reactive metal can take up most or all of the contact, as that may be only 11 Å thick", "the search is short and can miss the lowest arrangement, and the barriers have no image lowering or band bending", "the k-mesh is shifted to leave out the zone's centre, so states at a band's very edge aren't sampled; a negative barrier means that the Fermi level lies in the band, and its size is rough", "VASP supplied the band edges' small steps from the k-mesh to the true extrema, and the spin–orbit shift"], "electron_barrier_eV": 0.22, "hole_barrier_eV": 1.02, "hse06_band_gap_eV": 1.24, "interface_energy_J_per_m2": 1.36, "interface_energy_with_no_reservoir_J_per_m2": 1.44, "values_are": "means over the cells", "cells_without_a_result": 0, "barrier_standard_error_eV": 0.14, "barrier_standard_error_is": "from the 0.14 eV by which such a contact's cells usually scatter", "chemical_potentials_against_the_elements_eV": {"Cd": -0.57, "Te": -0.57, "Co": -0.62, "Si": -0.31}, "cells": [{"contact_face": "(110)", "contact_strains_percent": [0.8, 0.8], "area_angstrom2": 60.9, "formula": "Cd24Co22Si42Te24", "electron_barrier_eV": 0.22, "hole_barrier_eV": 1.02, "interface_energy_J_per_m2": 1.36, "rough_electron_barriers_at_the_semiconductors_upper_and_lower_faces_from_the_field_in_its_middle_eV": [0.13, 0.32], "k_mesh": [4, 4, 1], "largest_force_eV_per_angstrom": 0.095, "relaxation_settled": true, "thickest_mixed_layer_angstrom": 0.0, "contact_atoms": 64, "contact_atoms_over_3.6_angstrom_from_the_semiconductors": 44, "structure_from_the_learned_potential": {"lattice_angstrom": [[0.0, 6.561, 0.0], [-9.278, 0.0, 0.0], [-1.046, 0.891, 41.034]], "species": ["Co", "Si", "Si", "Co", "Si", "Si", "Si", "Si", "Co", "Co", "Si", "Si", "Si", "Si", "Si", "Si", "Co", "Co", "Cd", "Te", "Cd", "Te", "Cd", "Te", "Cd", "Te", "Te", "Cd", "Te", "Cd", "Te", "Te", "Cd", "Cd", "Te", "Te", "Cd", "Cd", "Te", "Te", "Cd", "Cd", "Te", "Te", "Cd", "Cd", "Te", "Te", "Cd", "Cd", "Te", "Te", "Cd", "Cd", "Te", "Te", "Cd", "Cd", "Te", "Cd", "Cd", "Te", "Te", "Cd", "Te", "Cd", "Co", "Co", "Si", "Si", "Co", "Si", "Co", "Si", "Si", "Si", "Co", "Si", "Si", "Si", "Co", "Co", "Si", "Si", "Si", "Co", "Co", "Co", "Si", "Si", "Si", "Si", "Si", "Si", "Co", "Co", "Co", "Si", "Si", "Si", "Si", "Si", "Si", "Co", "Co", "Co", "Si", "Si", "Si", "Si", "Si", "Si"], "cartesian_positions_angstrom": [[-1.257, 4.071, -17.975], [-3.552, 4.102, -17.944], [-5.137, 6.294, -17.934], [-7.433, 6.359, -17.885], [-8.218, 4.142, -17.896], [-0.493, 6.277, -17.889], [-6.672, 1.975, -17.861], [-2.017, 1.896, -17.855], [-4.35, 1.913, -17.761], [-4.341, 5.197, -16.122], [-3.486, 0.723, -16.089], [-0.495, 3.009, -16.114], [-2.059, 5.148, -16.117], [-5.177, 3.134, -16.075], [-6.611, 5.214, -16.095], [-8.233, 0.902, -16.088], [-7.521, 3.113, -15.978], [-1.17, 0.776, -15.937], [-9.01, 5.252, -14.517], [-6.579, 1.93, -13.924], [-4.867, 6.125, -13.813], [-2.362, 1.324, -13.725], [-2.307, 3.382, -11.73], [-9.255, 4.961, -11.714], [-7.027, 3.29, -11.408], [-4.684, 4.881, -11.365], [-2.302, 1.716, -9.356], [-0.052, 0.018, -9.314], [-6.977, 1.586, -9.202], [-4.577, 0.08, -9.136], [-4.622, 4.892, -6.924], [-0.014, 4.94, -6.995], [-2.292, 3.257, -6.958], [-6.978, 3.307, -6.925], [-2.32, 1.64, -4.639], [-6.959, 1.64, -4.639], [0.0, 0.0, -4.639], [-4.639, 0.0, -4.639], [0.0, 4.92, -2.32], [-4.639, 4.92, -2.32], [-6.959, 3.28, -2.32], [-2.32, 3.28, -2.32], [-6.959, 1.64, 0.0], [-2.32, 1.64, 0.0], [-4.639, 0.0, 0.0], [0.0, 0.0, 0.0], [-4.639, 4.92, 2.32], [0.0, 4.92, 2.32], [-2.32, 3.28, 2.32], [-6.959, 3.28, 2.32], [-2.32, 1.64, 4.639], [-6.959, 1.64, 4.639], [0.0, 0.0, 4.639], [-4.639, 0.0, 4.639], [0.016, 4.946, 6.984], [-4.655, 4.896, 6.941], [-6.976, 3.289, 6.943], [-2.301, 3.338, 6.891], [-2.311, 1.59, 9.123], [-4.671, 0.04, 9.17], [-9.18, 0.06, 9.27], [-6.926, 1.715, 9.388], [-0.294, 4.85, 11.529], [-2.667, 2.842, 11.563], [-4.52, 5.068, 11.596], [-6.882, 1.843, 12.223], [-8.443, 3.898, 13.686], [-5.466, 6.189, 13.692], [-3.15, 6.182, 13.778], [-9.263, 1.74, 13.82], [-0.742, 6.027, 13.82], [-7.674, 6.104, 13.835], [-2.27, 1.68, 13.846], [-4.554, 1.742, 13.849], [-6.2, 3.992, 13.872], [-1.472, 3.742, 13.943], [-2.303, 5.008, 15.573], [-4.625, 5.06, 15.617], [-7.728, 2.796, 15.642], [-6.177, 0.656, 15.641], [-8.535, 0.584, 15.659], [-5.395, 2.867, 15.651], [-3.093, 2.817, 15.687], [-9.211, 4.933, 15.724], [-1.562, 0.666, 15.762], [-2.329, 1.743, 17.567], [-8.49, 3.871, 17.532], [-5.397, 6.116, 17.488], [-4.636, 1.742, 17.552], [-1.538, 3.909, 17.522], [-7.707, 6.081, 17.55], [-3.088, 6.106, 17.518], [-9.281, 1.713, 17.554], [-6.172, 3.926, 17.554], [-2.302, 5.006, 19.364], [-8.5, 0.624, 19.404], [-5.405, 2.826, 19.437], [-4.62, 5.005, 19.377], [-1.531, 0.625, 19.418], [-7.71, 2.803, 19.423], [-3.096, 2.836, 19.432], [-9.264, 5.004, 19.402], [-6.18, 0.644, 19.386], [-2.325, 1.715, 21.299], [-8.47, 3.922, 21.292], [-5.403, 6.099, 21.238], [-4.631, 1.723, 21.296], [-1.507, 3.885, 21.222], [-7.71, 6.105, 21.266], [-3.092, 6.103, 21.23], [-9.278, 1.745, 21.262], [-6.163, 3.915, 21.301]]}, "structure_relaxed_in_r2scan": {"lattice_angstrom": [[0.0, 6.561, 0.0], [-9.278, 0.0, 0.0], [-1.063, 0.909, 41.053]], "species": ["Co", "Si", "Si", "Co", "Si", "Si", "Si", "Si", "Co", "Co", "Si", "Si", "Si", "Si", "Si", "Si", "Co", "Co", "Cd", "Te", "Cd", "Te", "Cd", "Te", "Cd", "Te", "Te", "Cd", "Te", "Cd", "Te", "Te", "Cd", "Cd", "Te", "Te", "Cd", "Cd", "Te", "Te", "Cd", "Cd", "Te", "Te", "Cd", "Cd", "Te", "Te", "Cd", "Cd", "Te", "Te", "Cd", "Cd", "Te", "Te", "Cd", "Cd", "Te", "Cd", "Cd", "Te", "Te", "Cd", "Te", "Cd", "Co", "Co", "Si", "Si", "Co", "Si", "Co", "Si", "Si", "Si", "Co", "Si", "Si", "Si", "Co", "Co", "Si", "Si", "Si", "Co", "Co", "Co", "Si", "Si", "Si", "Si", "Si", "Si", "Co", "Co", "Co", "Si", "Si", "Si", "Si", "Si", "Si", "Co", "Co", "Co", "Si", "Si", "Si", "Si", "Si", "Si"], "cartesian_positions_angstrom": [[-1.262, 4.061, -17.944], [-3.558, 4.106, -17.949], [-5.121, 6.274, -17.946], [-7.412, 6.344, -17.879], [-8.217, 4.12, -17.916], [-0.48, 6.283, -17.9], [-6.673, 1.983, -17.854], [-2.012, 1.864, -17.864], [-4.345, 1.905, -17.774], [-4.333, 5.187, -16.114], [-3.481, 0.726, -16.08], [-0.485, 2.977, -16.129], [-2.079, 5.16, -16.121], [-5.165, 3.105, -16.063], [-6.587, 5.194, -16.102], [-8.223, 0.887, -16.09], [-7.53, 3.116, -15.973], [-1.166, 0.763, -15.955], [-9.022, 5.261, -14.531], [-6.562, 1.955, -13.902], [-4.884, 6.136, -13.822], [-2.352, 1.317, -13.715], [-2.319, 3.409, -11.794], [-9.265, 4.986, -11.695], [-7.054, 3.303, -11.414], [-4.697, 4.874, -11.366], [-2.302, 1.73, -9.371], [-0.06, 0.022, -9.306], [-6.977, 1.585, -9.2], [-4.57, 0.082, -9.17], [-4.626, 4.904, -6.923], [-0.019, 4.937, -6.978], [-2.306, 3.256, -6.982], [-6.978, 3.31, -6.948], [-2.32, 1.64, -4.639], [-6.959, 1.64, -4.639], [0.0, 0.0, -4.639], [-4.639, 0.0, -4.639], [0.0, 4.92, -2.32], [-4.639, 4.92, -2.32], [-6.959, 3.28, -2.32], [-2.32, 3.28, -2.32], [-6.959, 1.64, 0.0], [-2.32, 1.64, 0.0], [-4.639, 0.0, 0.0], [0.0, 0.0, 0.0], [-4.639, 4.92, 2.32], [0.0, 4.92, 2.32], [-2.32, 3.28, 2.32], [-6.959, 3.28, 2.32], [-2.32, 1.64, 4.639], [-6.959, 1.64, 4.639], [0.0, 0.0, 4.639], [-4.639, 0.0, 4.639], [0.012, 4.937, 6.971], [-4.652, 4.894, 6.936], [-6.975, 3.289, 6.947], [-2.304, 3.314, 6.935], [-2.327, 1.532, 9.125], [-4.724, 0.02, 9.201], [-9.154, 0.058, 9.281], [-6.93, 1.75, 9.387], [-0.238, 4.816, 11.476], [-2.59, 2.849, 11.557], [-4.555, 5.009, 11.613], [-6.892, 1.832, 12.256], [-8.434, 3.88, 13.66], [-5.465, 6.233, 13.688], [-3.138, 6.176, 13.786], [-9.275, 1.724, 13.826], [-0.704, 5.979, 13.745], [-7.684, 6.115, 13.8], [-2.267, 1.677, 13.853], [-4.515, 1.726, 13.874], [-6.205, 4.033, 13.869], [-1.466, 3.741, 13.938], [-2.296, 5.009, 15.569], [-4.617, 5.092, 15.605], [-7.728, 2.806, 15.653], [-6.192, 0.66, 15.652], [-8.534, 0.577, 15.656], [-5.38, 2.897, 15.609], [-3.078, 2.81, 15.703], [-9.22, 4.946, 15.709], [-1.556, 0.663, 15.747], [-2.322, 1.751, 17.577], [-8.488, 3.882, 17.529], [-5.392, 6.127, 17.491], [-4.627, 1.76, 17.527], [-1.531, 3.928, 17.52], [-7.701, 6.092, 17.547], [-3.083, 6.096, 17.507], [-9.283, 1.706, 17.541], [-6.178, 3.928, 17.535], [-2.299, 5.01, 19.377], [-8.491, 0.637, 19.409], [-5.404, 2.832, 19.409], [-4.611, 5.024, 19.382], [-1.525, 0.643, 19.422], [-7.705, 2.827, 19.42], [-3.103, 2.828, 19.436], [-9.267, 4.994, 19.404], [-6.186, 0.641, 19.387], [-2.327, 1.719, 21.302], [-8.477, 3.927, 21.293], [-5.404, 6.108, 21.243], [-4.635, 1.756, 21.307], [-1.513, 3.91, 21.25], [-7.714, 6.12, 21.285], [-3.095, 6.088, 21.248], [-9.285, 1.737, 21.28], [-6.174, 3.898, 21.311]]}}], "notes_on_the_results": {"notes": ["the search could add or remove atoms at the chemical potentials given, as if from a reservoir, and the interface energy includes what that gained; had the two crystals been their only source, with pure elements left over, the same cells would give 1.44 J/m², or less if those elements reacted in turn", "the calculated gap is 0.2 to 0.4 eV narrower than the measured one"]}, "run_times": ["structure search with the learned potential PET-MAD, 2 runs (112 to 159 atoms): 921 to 1,027 s each on 16 vCPUs (AMD EPYC).", "r²SCAN relaxation in our DFT code (112 atoms): 91 s on 16 vCPUs (AMD EPYC).", "r²SCAN single point in our DFT code (112 atoms): 573 s on 16 vCPUs (AMD EPYC)."]}